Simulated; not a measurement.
{"formula": "RbUS2", "space_group": "R-3m", "property": "relaxed structure and formation energy", "method": {"name": "r²SCAN+rVV10", "program": "dft", "known_error": "On compounds of Pa to Cm in our tests, with or without rVV10, it missed over 50 measured formation enthalpies by 0.07 to 0.08 eV per atom and 147 volumes by 2.2% on average. Its competing phases and elements may have used any of our builds. Put on one zero, their energies agreed within 0.13 meV per atom in nine of ten, but about one magnetic run in fifty ended in another state."}, "notes": ["A learned potential took the relaxation's first steps, and DFT finished it. No distortion of lower symmetry was looked for, except any that an order of spins or orbitals brings, so the crystal may be unstable against one.", "In our tests the cohesive energies of Th to Cm missed by up to 1 eV per atom.", "The formation energy is relative to bcc Rb, α-U and orthorhombic S₈.", "A partly filled 5f shell has several states in r²SCAN, and a calculation can end in one that is up to 0.1 eV per atom above the lowest, with another gap and another ranking of the magnetic orders.", "The moments on uranium are the spins alone, without the orbital moment, which opposes the spin and is usually as large or larger. The real moments on uranium, and their order, may be quite different, or they may vanish.", "Uranium has no stable isotope, so this crystal is radioactive.", "r²SCAN+rVV10 can give a metal moments that are too large, or that the real one lacks, and can choose the wrong order."], "caution": "Some of these results are doubtful; see the notes after them.", "values": {"formation_energy_eV_per_atom": -1.765, "cohesive_energy_eV_per_atom": 5.01, "band_gap_eV": 0.0, "states_at_fermi_level_per_eV_per_atom": 0.15, "unenhanced_sommerfeld_coefficient_mJ_per_K2_per_mol_of_atoms": 0.34, "density_g_per_cm3": 5.7, "volume_Å3_per_atom": 28.25, "magnetic_order": "ferromagnetic", "kind_of_order_is_decided_in_this_method": false, "net_moment_μB_per_formula_unit": 3.0, "dimensions_of_bonding": 3, "is_polar": false, "nearest_neighbours_Å": {"U–S": 2.83, "Rb–S": 3.32}, "neighbours": {"Rb": "6 S at 3.32 Å [RbS₆ octahedron, angles 77 to 103°]", "U": "6 S at 2.83 Å [US₆ octahedron, angles 86 to 94°]", "S": "3 U at 2.83 Å and 3 Rb at 3.32 Å"}}, "structure": {"cell": {"a": 4.125, "c": 23}, "sites": [["Rb", "3a", 0, 0, 0], ["U", "3b", 0, 0, 0.5], ["S", "6c", 0, 0, 0.233]], "relaxed_in": "r²SCAN+rVV10", "before_relaxation": {"source": "a calculated one from the Alexandria database", "space_group": "R-3m", "cell": {"a": 4.063, "c": 23.303}, "sites": [["Rb", "3a", 0, 0, 0], ["U", "3b", 0, 0, 0.5], ["S", "6c", 0, 0, 0.2314]]}}, "notes_on_the_results": {"notes": ["The states at the Fermi level are averaged over about 0.1 eV. Its bands overlap so little, if at all, that this average may be what gives it most of them, so they and the Sommerfeld coefficient are only rough.", "Through its 6 S, U shares edges with 6 U. That count leaves out Rb.", "No energy above the hull was calculated in this method.", "The magnetic order is undecided, since the lowest states are too close to rank with confidence.", "Any gap is under 0.05 eV, as the valence and conduction bands touch or nearly do. r²SCAN puts the filled 5f levels of uranium too high and the empty ones too low, which can close a gap, and then makes its magnetic order unreliable.", "Its bands, in r²SCAN+rVV10, touch or overlap only slightly, and that functional can close a real gap.", "The f electrons can settle in several states here, and a plain start needn't reach the lowest. So after a first relaxation and search of the magnetic orders, the DFT code searched for it, on coarse settings and with no symmetry imposed. The r²SCAN+rVV10 structure and order were then found again, starting from that search's orbitals, which may have less symmetry than the structure that is given. A lower state may still exist, as in a larger cell. Each search of the orbitals was also tried with a negligible U, of 10⁻⁶ eV, which can change where it ends. The crystal isn't compared with competing phases, since their orbitals weren't searched in that way. The ground state wasn't run with spin–orbit coupling, since such a run can't be started from chosen orbitals here."]}, "run_times": {"relaxation_and_ground_state": ["The learned potential PET-OMat, first guess at the structure, which DFT may not use (4 atoms): 7 s on 4 vCPUs (AMD EPYC).", "r²SCAN+rVV10 single point, 16 runs: from 8 s (4 atoms, 400 k-points, light settings) to 16 min (16 atoms, 128 k-points, spin-polarised, light settings) on 4 vCPUs, summing to 62 min.", "r²SCAN+rVV10 single point, 7 runs (spin-polarised): from 19 s (8 atoms, 200 k-points, light settings) to 17 min (16 atoms, 400 k-points, light settings) on 16 vCPUs, summing to 45 min.", "r²SCAN+rVV10 single point, 2 runs (4 atoms, spin-polarised): 36 s (196 k-points) and 5.4 min (2,048 k-points) on 8 vCPUs (Intel Xeon).", "r²SCAN+rVV10 relaxation, 2 runs (4 atoms, spin-polarised): 54 s (432 k-points, 7 steps) and 2.2 min (2,048 k-points, 4 steps) on 16 vCPUs.", "r²SCAN+rVV10 relaxation, 2 runs (4 atoms, spin-polarised, 4 steps): 4.0 min (392 k-points) and 62 min (2,048 k-points) on 4 vCPUs (Intel Xeon).", "r²SCAN+rVV10 single point (4 atoms, 400 k-points, light settings): 4 s on 4 vCPUs (AMD EPYC).", "r²SCAN+rVV10 search for the lowest filling of the orbitals, 2 runs (4 atoms, 25 k-points, spin-polarised, light settings): 9 to 41 s each on 8 vCPUs (Intel Xeon).", "r²SCAN+rVV10 search for the lowest filling of the orbitals, 4 runs (spin-polarised, light settings): from 21 s (4 atoms, 25 k-points) to 3.6 min (8 atoms, 16 k-points) on 4 vCPUs (Intel Xeon), summing to 7.8 min.", "r²SCAN+rVV10 single point with band energies, 5 runs (4 atoms, 2,048 k-points, spin-polarised): from 10 min (bands at 9 k-points) to 19 min (bands at 346 k-points) on 4 vCPUs (Intel Xeon), summing to 65 min.", "Together these used 27 vCPU-hours."]}}